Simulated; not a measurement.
{"formula": "CaZnSiO4", "space_group": "Cmcm", "property": "orbital make-up of the electronic states", "method": {"name": "r²SCAN, with Löwdin's projections of the states", "program": "our DFT code", "known_error": "In our tests on 61 crystals, our DFT code and VASP agreed within 0.05 eV on a centre and 1 point on a share nine times in ten, but another choice of orbitals often changes a share by 10 to 60% of itself, and typically moves a centre by 0.1 eV, or by 0.3 for an early metal's d and 0.7 for a metal's p."}, "notes": ["Our DFT code projects the states on free atoms' orbitals, made orthogonal by Löwdin's method, and our own script averages over energy, so counts and shares are approximate.", "A shell's centre is the mean energy of the middle 80% of its filled states, over all its element's atoms, and its marks are the means around their 10% and 90% points. Its count includes its share of the bonds, so a formally empty shell has one too.", "What a shell has below the lowest energy that is counted, as in the 2s bands of N, O and F, is left out, so its count can be short.", "In our tests against measurement (in arXiv:1505.05245 and arXiv:2007.11150), r²SCAN put the d states of Zn and Cd 1.6 to 3.2 eV too high.", "Energies are from the valence-band top, and states are counted down to −12 eV, or −17 for Zn 3d. A shell may have gaps between its marks, so its centre is a mean and needn't be a level. Weight in a distant band can pull a mark far out, and the centre too.", "The shares of the highest filled and the lowest empty state are means over any states that are degenerate with them. Those within 0.3 eV can differ, since a flatter band nearby can outweigh that state.", "The empty d shell of Ca is projected on for the shares, and not for the counts.", "The d shell of Ca is wide enough to take in part of the neighbours' states, so its weight in the filled states can be too high.", "The remaining notes are on the crystal's structure and ground state.", "The gap in r²SCAN is typically 20 to 30% too narrow, by our tests."], "caution": "Some of these results are doubtful; see the notes after them.", "values": {"filled_shells": {"Zn 3d": {"electrons_per_atom": 9.9, "centre_eV": -4.49, "lower_mark_eV": -5.3, "upper_mark_eV": -2.4}, "Si 3p": {"electrons_per_atom": 0.9, "centre_eV": -3.96, "lower_mark_eV": -5.3, "upper_mark_eV": -1.9}, "O 2p": {"electrons_per_atom": 5.3, "centre_eV": -2.39, "lower_mark_eV": -5.3, "upper_mark_eV": -0.5}}, "shares_within_0.3_eV_of_the_valence_band_top_percent": {"O 2p": 94, "Zn 3d": 3, "Ca 3d": 1, "the rest": 1}, "shares_within_0.3_eV_of_the_conduction_band_bottom_percent": {"O 2p": 4, "Si 3p": 3, "Ca 3d": 2, "Zn 3d": 1, "the rest": 89}, "shares_of_the_highest_filled_state_percent": {"O 2p": 94, "Zn 3d": 3, "Ca 3d": 2, "the rest": 1}, "shares_of_the_lowest_empty_state_percent": {"Si 3p": 3, "Ca 3d": 2, "O 2p": 2, "Zn 3d": 1, "the rest": 92}}, "structure": {"cell": {"a": 5.976, "b": 9.013, "c": 6.248}, "sites": [["Ca", "4a", 0, 0, 0], ["Zn", "4c", 0, 0.3412, 0.25], ["Si", "4c", 0, 0.6389, 0.25], ["O", "8f", 0, 0.2577, 0.5357], ["O", "8g", 0.2147, 0.5234, 0.25]], "relaxed_in": "r²SCAN", "starting_structure": "a calculated one from the Alexandria database"}, "ground_state": {"method": "r²SCAN", "program": "our DFT code", "energy_above_hull_meV_per_atom": 54, "magnetic_order": "none"}, "notes_on_the_results": {"notes": ["The rest of the states lies in shells that aren't named, such as most elements' outer s, or in no orbital, as between the atoms. At the conduction-band bottom it is so large that the named shells are a poor description. Most metals' empty p shells aren't projected on, so their neighbours' counts and shares take in part of that weight."]}, "run_times": {"this_property": ["Our DFT code, r²SCAN single point with density of states, 2 runs (14 atoms, 100 k-points, 1,089-point k-mesh for the density of states): 12 to 15 s each on 16 vCPUs (AMD EPYC).", "Of these, the runs added for the analysis of the shells (methods run: r²SCAN) used 3.2 vCPU-minutes.", "Of these, the runs added for the analysis of the band edges (methods run: r²SCAN) used 4.0 vCPU-minutes.", "A calculation may also rest on runs that weren't added for it."]}}